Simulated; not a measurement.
{"formula": "ZrCr2", "space_group": "Cmcm", "property": "orbital make-up of the electronic states", "method": {"name": "r²SCAN, with Löwdin's projections of the states", "program": "our DFT code", "known_error": "In our tests on 61 crystals, our DFT code and VASP agreed within 0.05 eV on a centre and 1 point on a share nine times in ten, but another choice of orbitals often changes a share by 10 to 60% of itself, and typically moves a centre by 0.1 eV, or by 0.3 for an early metal's d and 0.7 for a metal's p."}, "notes": ["Our DFT code projects the states on free atoms' orbitals, made orthogonal by Löwdin's method, and our own script averages over energy, so counts and shares are approximate.", "A shell's centre is the mean energy of the middle 80% of its filled states, over all its element's atoms, and its marks are the means around their 10% and 90% points. Its count includes its share of the bonds, so a formally empty shell has one too.", "Energies are from the Fermi level, and states are counted down to −17 eV. A shell may have gaps between its marks, so its centre is a mean and needn't be a level. Weight in a distant band can pull a mark far out, and the centre too.", "Densities of states are of both spins, and are converged to about 5%, except beside narrow peaks and in dips. Those at the Fermi level are averaged over about 0.1 eV, so beside a steep edge they take in its tail.", "The rest of the states lies in shells that aren't named, such as most elements' outer s, or in no orbital, as between the atoms. Most metals' empty p shells aren't projected on, so their neighbours' counts and shares take in part of that weight.", "The remaining notes are on the crystal's structure and ground state.", "A real form can lie above another if it is made at high pressure or temperature. DFT can also misrank two forms, as r²SCAN puts rutile above anatase, and hcp Co above bcc.", "r²SCAN puts the magnetic metals Cr, Fe and Co too low in energy beside many of their compounds, so one that has been made can seem unstable, most of all where that element is among its competing phases.", "r²SCAN can give a metal moments that are too large, or that the real one lacks, and can choose the wrong order.", "r²SCAN's large moments on Cr made several metals' volumes over 5% too large in our tests."], "caution": "The crystal's structure or ground state is in some doubt; see the notes after the results.", "values": {"filled_shells": {"Zr 4d": {"electrons_per_atom": 3.1, "centre_eV": -1.62, "lower_mark_eV": -3.4, "upper_mark_eV": -0.3}, "Cr 3d": {"electrons_per_atom": 5.0, "centre_eV": -1.82, "lower_mark_eV": -3.1, "upper_mark_eV": -0.5}}, "states_at_the_fermi_level_per_eV_per_atom": 0.72, "mean_states_per_eV_per_atom_in_ranges_from_the_fermi_level": {"−1.5 to 0 eV": 1.28, "−0.3 to 0 eV": 1.03, "0 to 0.3 eV": 0.79, "0 to 1.5 eV": 0.9}, "shares_at_the_fermi_level_percent": {"Cr 3d": 54, "Zr 4d": 31, "the rest": 15}, "states_at_the_fermi_level_per_eV_per_atom_of_its_element": {"Zr 4d": 0.67, "Cr 3d": 0.59}}, "structure": {"cell": {"a": 5.4, "b": 8.618, "c": 8.578}, "sites": [["Zr", "8f", 0, 0.3322, 0.0627], ["Cr", "4a", 0, 0, 0], ["Cr", "4c", 0, 0.8193, 0.25], ["Cr", "8g", 0.2493, 0.077, 0.25]], "relaxed_in": "r²SCAN", "starting_structure": "a measured one from the Crystallography Open Database"}, "ground_state": {"method": "r²SCAN", "program": "our DFT code", "energy_above_hull_meV_per_atom": 135, "magnetic_order": "ferrimagnetic"}, "notes_on_the_results": {"notes": ["Within 1.5 eV of the Fermi level the density of states, per eV and atom and averaged over about 0.1 eV, is highest (1.56) at −0.95 eV. Within 1.5 eV of the Fermi level it is lowest (0.70) at +0.80 eV.", "The remaining notes are on the crystal's structure and ground state.", "Its volume ends 7% larger than in the measured structure from which it began, which is beyond the usual error.", "The crystal's relaxation began in space group P6_3/mmc with 12 atoms in the primitive cell, and didn't keep that symmetry.", "Another structure of this formula, one from the Materials Project in space group I4_1/amd, lies 16 meV per atom below the crystal.", "A non-collinear magnetic order, of which none was calculated, is likely to be lower."]}, "run_times": {"this_property": ["Our DFT code, r²SCAN single point with density of states (12 atoms, 256 k-points, 1,568-point k-mesh for the density of states, spin-polarised): 67 s on 16 vCPUs (AMD EPYC)."]}}